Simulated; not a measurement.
{"formula": "WNi9Sb2", "space_group": "P4/mmm", "property": "band gap", "method": {"name": "HSE06, without phonons or spin–orbit coupling", "program": "dft", "known_error": "In our tests HSE06 closed several narrow gaps, of up to 0.3 eV, and an optical one of 0.75 eV. A zero can also be false where the real crystal has a lower symmetry."}, "notes": ["The run keeps the crystal's symmetry, so it could miss a gap that needs orbitals or charges to order.", "An atomic sphere holds only a third to three quarters of a 4d or 5d ion's spin."], "caution": "Some of these results are doubtful; see the notes after them.", "values": {"band_gap_eV": 0.0, "sizes_of_the_largest_moments_within_atomic_spheres_μB": {"Ni": 0.56, "W": 0.29}}, "structure": {"cell": {"a": 3.654, "c": 11.079}, "sites": [["W", "1a", 0, 0, 0], ["Ni", "1c", 0.5, 0.5, 0], ["Ni", "2e", 0, 0.5, 0.5], ["Ni", "2h", 0.5, 0.5, 0.3272], ["Ni", "4i", 0, 0.5, 0.1554], ["Sb", "2g", 0, 0, 0.3324]], "relaxed_in": "r²SCAN", "starting_structure": "a calculated one from the Alexandria database"}, "ground_state": {"method": "r²SCAN", "program": "dft", "energy_above_hull_meV_per_atom": 68, "band_gap_eV": 0.0, "band_gap_with_spin_orbit_eV": 0.0, "magnetic_order": "ferromagnetic", "kind_of_order_is_decided_in_this_method": false}, "notes_on_the_results": {"notes": ["Neither spin has a gap at the Fermi level in HSE06.", "HSE06's run for the gap ends with other moments than the ground state's: the net moment per formula unit goes from 1.76 to 2.69 μB.", "The remaining notes are on the crystal's structure and ground state.", "The magnetic order is undecided, since the lowest states are too close to rank with confidence. DFT often gives a metal weak moments that the real one lacks, so this one's may not be real."]}, "run_times": {"this_property": ["HSE06 single point with band energies (12 atoms, 128 k-points, bands at 9 k-points, spin-polarised): 61 s on 16 vCPUs (AMD EPYC).", "HSE06 single point (12 atoms, 128 k-points, spin-polarised): 2.7 min on 16 vCPUs (Intel Xeon).", "Together these used 59 vCPU-minutes."]}}